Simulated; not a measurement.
{"formula": "Si3N4", "space_group": "P6_3/m", "property": "a dopant's or impurity's charge states, levels and formation energy", "of": {"defect": "Sn on Si's site"}, "series": ["Guests on Si's site in Si3N4 (P6_3/m)", "Sn on Si's site in different crystals"], "results": {"r²SCAN": {"method": {"name": "r²SCAN supercell at one k-point, searched from several starting structures in PBEsol, corrected for its size, and set against HSE06's band edges, with the energies of the states that are stable or nearly so from a larger supercell of 168 atoms", "program": "VASP 6.6.1 for the supercells and the alignment of the band edges, and our DFT code for the host's permittivities, gap in HSE06 and competing phases, with our own scripts for the search, the relaxations and the size correction", "known_error": "As it's run here, against 16 measured levels of s and p elements on a site (12 in Si or Ge), this method was 0.09 eV off on average, or 7% of the gap (34% at worst), where guessing mid-gap is 31% off. That passed our mark. It gave no value for 2 more. The tests of the method as it's run here weren't blind: the calculation, and our rules for which values count, were refined after results on those cases had been seen, though nothing was fitted to them. Formation energies were checked only for 8 interstitial 3d metals in Si, and were 0.43 eV (16%) from measured ones on average, and mostly too low.", "formation_energies": "They are VASP's, all lowered by 0.06 eV, which is our DFT code's difference from it on single points at a charge of 0, each with its own elements. That is because VASP's PAW files here are lighter."}, "values": {"host_band_gap_in_HSE06_eV": 5.77, "stable_charges": [0, -2], "transition_levels": [{"charges": "0/-2", "above_valence_band_eV": 4.25, "below_conduction_band_eV": 1.51}], "formation_energy_with_fermi_level_at_valence_band_top_eV": {"0": 2.85, "-1": 8.01, "-2": 11.36, "-3": 17.78, "-4": 23.21}, "formation_energy_with_fermi_level_in_mid_gap_eV": 2.85, "growth_for_these_energies": {"favours_the_defect": "most", "chemical_potentials_from_elements_at_0_K_eV": {"Sn": 0.0, "Si": -1.6}, "in_equilibrium_with": ["N₂ gas at 1000 K and 1 bar", "elemental Sn"]}}, "bader_charges": {"method": "Bader's partition of r²SCAN's density in our DFT code, on VASP's structures and spins, in units of e. They are usually much smaller than formal charges.", "by_the_cell's_charge": {"0": {"guest": 2.24, "atom_that_it_replaces": 3.22, "nearest_neighbours": [{"element": "N", "count": 4, "mean_charge": -2.18, "in_the_perfect_crystal": -2.41}]}, "−2": {"guest": 1.2, "atom_that_it_replaces": 3.22, "nearest_neighbours": [{"element": "N", "count": 4, "mean_charge": -2.29, "in_the_perfect_crystal": -2.41}]}}}, "second_code": {"method": "Our DFT code repeated the stable states in r²SCAN as single points on VASP's structures and spins, with its own PAW files and its own energies of the elements. It then searched each for a lower electronic state, with the spin free and the atoms held. The structures, the band edges, any change in a larger supercell and any hydrogen-like estimate are taken from the first calculation, so those aren't checked. For a localised carrier only the closed shell at its structure was repeated, since its energy is taken from that.", "levels_above_valence_band": {"(0/−2)": {"VASP_eV": 4.25, "dft_eV": 4.25, "difference_as_percent_of_the_gap": -0.1}}, "formation_energy_from_the_elements_in_mid_gap": {"VASP_eV": 4.52, "dft_eV": 4.46, "difference_as_percent": -1.4}, "search_by_charge": {"0": "It found no state more than 0.05 eV lower.", "−2": "It found no state more than 0.05 eV lower."}}, "g0w0": {"method": "Our DFT code ran G₀W₀ from r²SCAN, without spin–orbit coupling, on the host's own cell, with a k-mesh of 5×2×2, and on the defect's closed shells, with the supercell's 84 sites and one k-point. A closed shell's quasiparticle gives the level with the atoms held, and our own code corrects that for the cell's size, taking its charge as a point. VASP's energy of the relaxation that follows is added where an electron leaves, and subtracted where one arrives. A level that takes several electrons at once is the mean of its steps. These levels weren't converged in the cell's size or checked against measurements, and a d or f level can depend strongly on the functional from which G₀W₀ starts.", "host's_gap_eV": 6.63, "levels": {"(0/−2)": {"r²SCAN's_level_as_percent_of_HSE06's_gap": 74, "G₀W₀'s_level_above_its_valence_band_eV": 4.59, "as_percent_of_its_gap": 69, "steps": [{"from_charge": 0, "to_charge": -1, "G₀W₀'s_level_with_the_atoms_held_eV": 6.58, "r²SCAN's_relaxation_energy_eV": 0.96, "change_in_a_larger_supercell_eV": 0.02}, {"from_charge": -2, "to_charge": -1, "G₀W₀'s_level_with_the_atoms_held_eV": 2.48, "r²SCAN's_relaxation_energy_eV": 1.01, "change_in_a_larger_supercell_eV": 0.05}]}}}}, "HSE06": {"method": {"name": "HSE06 supercell at one k-point, with the atoms relaxed from where r²SCAN left them after a search in PBEsol, and corrected for its size, with r²SCAN's changes of energy in a larger supercell of 168 atoms", "program": "Our DFT code, after the semilocal runs in VASP 6.6.1, with our own scripts for the search, the relaxations and the size correction", "known_error": "As it's run here, against 18 measured levels of s and p elements on a site (13 in Si or Ge), this method was 0.08 eV off on average, or 9% of the gap (36% at worst), and mostly too high, where guessing mid-gap is 32% off. That passed our mark. The tests of the method as it's run here weren't blind: the calculation, and our rules for which values count, were refined after results on those cases had been seen, though nothing was fitted to them."}, "values": {"host_band_gap_eV": 5.77, "stable_charges": [0, -2], "further_charges_may_be_stable": true, "transition_levels": [{"charges": "0/-2", "above_valence_band_eV": 4.28, "below_conduction_band_eV": 1.49}]}}, "DD-RSH-CAM": {"method": {"name": "DD-RSH-CAM supercell at one k-point, with the atoms relaxed from where r²SCAN left them after a search in PBEsol, and corrected for its size, with r²SCAN's changes of energy in a larger supercell of 168 atoms", "program": "Our DFT code, after the semilocal runs in VASP 6.6.1, with our own scripts for the search, the relaxations and the size correction", "known_error": "As it's run here, against 16 measured levels of s and p elements on a site (13 in Si or Ge), this method was 0.10 eV off on average, or 10% of the gap (42% at worst), and mostly too high, where guessing mid-gap is 31% off. That passed our mark. It gave no value for 2 more. The tests of the method as it's run here weren't blind: the calculation, and our rules for which values count, were refined after results on those cases had been seen, though nothing was fitted to them."}, "values": {"host_band_gap_eV": 6.87, "stable_charges": null, "transition_levels": [{"charges": "+1/0", "above_valence_band_eV": null, "below_conduction_band_eV": null}, {"charges": "0/-2", "above_valence_band_eV": 5.07, "below_conduction_band_eV": 1.8}, {"charges": "-2/-4", "above_valence_band_eV": 6.55, "below_conduction_band_eV": 0.32}]}}}, "agreement": "The functionals r²SCAN and HSE06 agree that this defect can turn negative (an acceptor level), and that it is stable at a charge of 0 and −2. A level counts here however deep it is, and needn't dope the crystal. Further charges may be stable in HSE06. The defect has no settled list of charges in DD-RSH-CAM. The one level that can be compared is (0/−2): r²SCAN, HSE06 and DD-RSH-CAM put it 74%, 74% and 74% of the way up their gaps, and differ by under 1% of the gap. Levels that aren't settled in DD-RSH-CAM are left out of this comparison, and may differ more. These results aren't independent: the hybrids start from r²SCAN's structures and spins, or from each other's, and try no other charge, and r²SCAN takes HSE06's band edges.", "formation_energy_from_the_elements_in_mid_gap": {"about": "The guest comes from its element at 0 K, and any atom that it replaces returns to its own, so no compound limits their chemical potentials. The Fermi level is in the middle of HSE06's gap, and each method has its own lowest charge there. The elements have r²SCAN's structures and magnetic orders in each method, but for weak moments and moves worth under 0.05 eV, and any change that r²SCAN found in a larger supercell is added in each. Unless it's noted otherwise, the r²SCAN and rev-vdW-DF2 values are VASP's, shifted by our DFT code's difference from it on single points in r²SCAN. The HSE06 value comes from the same code and supercells as its levels, with no dispersion forces. The rev-vdW-DF2 value comes from single points in VASP on r²SCAN's structures and spins, at each charge within 0.5 eV of the lowest in r²SCAN. HSE06's and rev-vdW-DF2's formation energies haven't been checked against measurements.", "r²SCAN": {"program": "VASP, shifted towards our DFT code", "charge": 0, "energy_eV": 4.46}, "HSE06": {"program": "our DFT code", "charge": 0, "energy_eV": 4.43, "by_charge_with_fermi_level_at_valence_band_top_eV": {"0": 4.43, "−2": 12.98}}, "rev-vdW-DF2": {"program": "VASP, shifted towards our DFT code", "charge": 0, "energy_eV": 4.52}, "agreement": {"on_the_sign": "they agree", "spread_eV": 0.09, "spread_as_percent_of_the_mean_size": 2}}, "explaining_quantities": {"about": "These are for the first supercell, and the charges that came out stable, except those whose energy is only an estimate. Each functional relaxes from the last one's structure, and stops once it's predicted to gain under 8 meV more (16 in r²SCAN, after its first step), so distances may be a few hundredths of an Å off its own minimum, or still the last one's. One k-point can split bonds that should be equal, by as much as 6% for a soft centre in a narrow gap, and so a splitting of that size doesn't show a real distortion. A guest's move off its site may be false too. Orbitals are Kohn–Sham ones at the supercell's one k-point, which misses the band edges, and count from that functional's own valence-band top with no correction for the cell's charge, so they aren't transition levels. The nearest atoms needn't all be bonded.", "host_band_edges_on_r²SCAN's_structure_with_the_mean_potentials_aligned": {"r²SCAN": {"valence_band_top_eV": 0.0, "conduction_band_bottom_eV": 4.98}, "HSE06": {"valence_band_top_eV": -0.69, "conduction_band_bottom_eV": 5.08}}, "host_static_permittivity_in_r²SCAN_principal_values": [7.8, 7.8, 7.8], "r²SCAN": {"moments_and_shares": "within VASP's atomic spheres", "nearest_atoms_of_the_replaced_atom_Å": {"N": [1.73, 1.73, 1.74, 1.74]}, "by_charge": {"+1": {"is_settled": false, "nearest_atoms_Å": {"N": [1.95, 1.95, 1.97, 2.02]}, "guest_off_its_site_Å": 0.09, "largest_move_of_a_host_atom_Å": 0.27, "percent_of_the_trapped_carrier_on_the_guest": 2}, "0": {"no_atom_moved_in_this_functional": true, "nearest_atoms_Å": {"N": [1.96, 1.96, 1.97, 1.98]}, "guest_off_its_site_Å": 0.1, "largest_move_of_a_host_atom_Å": 0.27, "the_cell's_moment_μB": 0, "highest_filled_orbital": {"eV": -0.25, "percent_on_the_guest": 0}, "lowest_empty_orbital": {"eV": 4.89, "percent_on_the_guest": 35}}, "-2": {"nearest_atoms_Å": {"N": [2.12, 2.15, 2.15, 2.56]}, "guest_off_its_site_Å": 1.78, "largest_move_of_a_host_atom_Å": 0.28, "the_cell's_moment_μB": 0, "highest_filled_orbital": {"eV": 1.48, "percent_on_the_guest": 48}, "lowest_empty_orbital": {"eV": 5.19, "percent_on_the_guest": 43}}}}, "HSE06": {"moments_and_shares": "Hirshfeld's and Voronoi's, in our DFT code", "nearest_atoms_of_the_replaced_atom_Å": {"N": [1.73, 1.73, 1.74, 1.74]}, "by_charge": {"0": {"nearest_atoms_Å": {"N": [1.96, 1.96, 1.96, 1.98]}, "guest_off_its_site_Å": 0.08, "largest_move_of_a_host_atom_Å": 0.26, "the_cell's_moment_μB": 0, "highest_filled_orbital": {"eV": -0.29, "percent_on_the_guest": 0}, "lowest_empty_orbital": {"eV": 5.84, "percent_on_the_guest": 21}}, "-2": {"nearest_atoms_Å": {"N": [2.11, 2.16, 2.16, 2.58]}, "guest_off_its_site_Å": 1.8, "largest_move_of_a_host_atom_Å": 0.28, "the_cell's_moment_μB": 0, "highest_filled_orbital": {"eV": 1.65, "percent_on_the_guest": 40}, "lowest_empty_orbital": {"eV": 5.96, "percent_on_the_guest": 25}}}}, "DD-RSH-CAM": {"moments_and_shares": "Hirshfeld's and Voronoi's, in our DFT code", "nearest_atoms_of_the_replaced_atom_Å": {"N": [1.73, 1.74, 1.74, 1.74]}, "by_charge": {"+1": {"is_settled": false, "nearest_atoms_Å": {"N": [1.94, 1.95, 1.96, 2.04]}, "guest_off_its_site_Å": 0.11, "largest_move_of_a_host_atom_Å": 0.27, "the_cell's_moment_μB": 1, "moment_on_the_guest_μB": 0.01, "highest_filled_orbital": {"eV": -0.38, "percent_on_the_guest": 0}, "lowest_empty_orbital": {"eV": 2.21, "percent_on_the_guest": 2}}, "0": {"is_settled": false, "nearest_atoms_Å": {"N": [1.96, 1.96, 1.96, 1.97]}, "guest_off_its_site_Å": 0.08, "largest_move_of_a_host_atom_Å": 0.26, "the_cell's_moment_μB": 0, "highest_filled_orbital": {"eV": -0.3, "percent_on_the_guest": 0}, "lowest_empty_orbital": {"eV": 6.97, "percent_on_the_guest": 20}}, "-2": {"is_settled": false, "nearest_atoms_Å": {"N": [2.1, 2.15, 2.15, 2.57]}, "guest_off_its_site_Å": 1.77, "largest_move_of_a_host_atom_Å": 0.29, "the_cell's_moment_μB": 0, "highest_filled_orbital": {"eV": 1.95, "percent_on_the_guest": 42}, "lowest_empty_orbital": {"eV": 7.08, "percent_on_the_guest": 23}}, "-4": {"is_settled": false, "nearest_atoms_Å": {"N": [2.1, 2.15, 2.16, 2.57]}, "guest_off_its_site_Å": 1.71, "largest_move_of_a_host_atom_Å": 0.34, "the_cell's_moment_μB": 0, "highest_filled_orbital": {"eV": 2.8, "percent_on_the_guest": 0}, "lowest_empty_orbital": {"eV": 6.76, "percent_on_the_guest": 25}}}}}, "structure": {"host": {"relaxed_in": "r²SCAN", "relaxed_by": "our DFT code", "cell": {"a": 7.606, "c": 2.906}, "sites": [["Si", "6h", 0.1754, 0.406, 0.25], ["N", "2c", "1/3", "2/3", 0.25], ["N", "6h", 0.3303, 0.2991, 0.25]], "starting_structure": "a measured one from the Crystallography Open Database"}, "defect_in_r²SCAN": {"supercell_vectors_Å": [[3.803, -6.587, 5.812], [-7.606, 0.0, 5.812], [-3.803, -6.587, -5.812]], "the_16_nearest_atoms_from_the_guest_by_charge_Å": {"+1, not settled": [["N", -0.86, -0.53, 1.67], ["N", -0.86, -0.52, -1.68], ["N", 1.84, -0.71, 0.0], ["N", 0.31, 2.0, -0.01], ["Si", 0.08, 0.03, -2.97], ["Si", 0.07, 0.01, 2.97], ["N", -2.46, 1.75, 0.0], ["Si", -2.23, -1.52, 1.5], ["Si", -2.23, -1.52, -1.51], ["Si", -1.18, 2.92, 0.0], ["Si", 2.56, -1.13, -1.48], ["Si", 2.57, -1.12, 1.48], ["N", -2.12, -2.4, -0.01], ["Si", 1.99, 2.56, -0.01], ["N", 0.27, 1.74, 2.8], ["N", 0.29, 1.76, -2.79]], "0": [["N", 0.33, 1.94, 0.01], ["N", -0.83, -0.61, 1.67], ["N", -0.84, -0.59, -1.68], ["N", 1.82, -0.78, 0.0], ["N", -2.43, 1.67, 0.0], ["Si", 0.09, -0.03, -2.98], ["Si", 0.09, -0.05, 2.98], ["Si", -1.11, 2.82, 0.0], ["Si", -2.21, -1.59, 1.5], ["Si", -2.2, -1.59, -1.51], ["Si", 1.95, 2.45, -0.01], ["Si", 2.56, -1.19, 1.47], ["Si", 2.56, -1.19, -1.48], ["N", -2.1, -2.48, 0.0], ["N", 0.28, 1.67, 2.9], ["N", 0.31, 1.68, -2.88]], "-2": [["N", 1.78, 1.15, 0.01], ["N", -0.97, 1.12, 1.56], ["N", -0.99, 1.13, -1.55], ["N", -2.47, -0.69, 0.0], ["Si", -2.41, 0.26, 1.5], ["Si", -2.42, 0.25, -1.51], ["Si", 2.46, 0.67, -1.44], ["Si", 2.47, 0.67, 1.46], ["N", 2.57, -1.09, -1.45], ["N", 2.58, -1.09, 1.47], ["Si", -2.11, -2.41, 0.0], ["Si", 2.56, -2.04, 0.01], ["Si", -0.11, 1.75, -2.83], ["Si", -0.08, 1.73, 2.84], ["N", 1.19, -3.12, 0.01], ["N", 1.52, 1.08, -2.86]]}}}, "notes": {"on all the methods": ["Charges from +2 to −4 were calculated, in a supercell of 84 atoms whose images lie 9.6 Å apart. There, at one mean-value k-point, away from Γ, VASP relaxed 70 defect structures with PBEsol, and then, with r²SCAN, the best at each charge that the defect held. A relaxation stops, often at its first step in the second functional, once it is predicted to gain under 4 meV more in the first or 8 meV in the second (16 after its first step), and that gain is counted. One that runs out of steps may have up to 50 meV left. The size correction (after Kumagai and Oba) uses a static permittivity of 7.7 to 7.8 by axis. Of the structures in PBEsol, 28 began from random distortions, at charges of 0, −2 and −4. Where PBEsol left other forms near the best there, the lowest few were relaxed in r²SCAN too. Last, six in PBEsol began from the best structure of a nearby charge. That stage found no clearly lower state that is counted. Since the first supercell's size can decide between close structures, one more of them, at a charge of −4, was relaxed in r²SCAN in a larger one too. No clearly lower state came of that.", "An electron that might trap itself beside it wasn't sought.", "Only the nearest neighbours are listed, so longer bonds may be left out.", "Every value leaves out spin–orbit coupling, which in r²SCAN hardly changes the host's gap.", "The host was relaxed with its symmetry kept. On a coarser k-mesh that both codes took, VASP's gap with the supercell's PAW files differs from our DFT code's in HSE06 by −0.003 eV (−0.1%), and in DD-RSH-CAM by +0.005 eV (+0.1%).", "DD-RSH-CAM's share of exact exchange comes from the electronic permittivity in r²SCAN, and wasn't made self-consistent. Fitted to the screening in the random-phase approximation on r²SCAN's bands, its inverse range is 1.46 Å⁻¹.", "The search can still miss a lower structure. In 91 settled defects of a random sample, twelve further random starting structures at each charge that they held lowered the least energy at some Fermi level by over 0.1 eV in 11, in r²SCAN's first supercell. The median of those falls was 0.4 eV (17% of the gap), and the largest 1.9 eV. Counting unstable charges too, 27 of 424 states fell by over 0.1 eV. This record's values include no such further random structures.", "To scale any error here, 0.1 eV is 1.7% of this crystal's gap in HSE06. The tests and other runs of ours that the methods' notes cite mostly used earlier builds of the programs."], "on r²SCAN": ["Aligned by the mean electrostatic potential, HSE06's valence-band top lies 0.69 eV below r²SCAN's, and its conduction-band bottom 0.10 eV above r²SCAN's, whose gap is 4.98 eV with the supercell's settings. Unless it is said below, a deep level stays put while those edges move, so its depth changes by that edge's shift.", "With r²SCAN, VASP also relaxed the states that are stable or nearly so in a larger supercell, of 168 atoms whose images lie 13.2 Å apart, and corrected them likewise. That changed their energies by −0.02 eV at +1 with the hole trapped, −0.03 eV at 0, −0.02 eV at −1, +0.03 eV at −2 and +0.23 eV at −4. The results include those changes, while the structures and the relaxation that follows a capture are the first cell's. Any other charge takes the change of the nearest one that was repeated without a trapped carrier. Counting from the valence-band top, the first cell alone gave (+1/0) at 0.23 eV; (0/−2) at 4.22 eV. Not all of that is settled.", "The level (0/−2) takes more than one electron at once (negative U), and there the charge −1 lies 0.90 eV higher.", "At a charge of 0, it has 4 N at 1.97 Å, where Si had 4 N at 1.73 Å. At a charge of −2, it has 4 N at 2.12 to 2.56 Å, where Si had 4 N at 1.73 Å (of which 1 N is now 3.59 Å away), and lies 1.8 Å off the site. At a charge of +1 the defect has the localised hole. 53% of its orbital is on one N, with 27% in all on two more N nearby. The first N's 2 bonds to Si, of 1.70 Å, lengthen by 0.07 Å, and its bond to Sn, of 1.96 Å, lengthens by 0.06 Å.", "The following capture's numbers are only for information, and aren't settled, since the energy of one of its two charges isn't. At a charge of +1 the defect can capture an electron from the conduction-band bottom, which frees 5.54 eV. The atoms then move, by 1.2 amu^½ Å in mass-weighted distance, and give 0.68 eV to phonons, so the emission peaks at 4.86 eV. Of that relaxation, 0.22 eV is the correction for the cell's size, mostly for the ions' polarisation beyond it. The motion and its forces are only those within the cell. By the forces that set off that motion, the phonons' mean energy is 85 meV, and so the Huang–Rhys factor is 8.1. That makes the band 0.57 eV wide at half its height in the cold, and 0.59 eV at 300 K. The two states' parabolas cross 8.7 eV up, which is the classical barrier to capture without light. Any error in HSE06's gap passes into these energies.", "A hole traps itself beside it by 0.22 eV, and in the perfect crystal by 0.16 eV, so the defect hardly binds it, and the energy and levels at a charge of +1 aren't counted.", "These numbers aren't settled, and are only for information. With the Fermi level at the valence-band top, the formation energy came out at 2.63 eV at a charge of +1. A localised carrier's energy is from an orbital of the distorted cell without it, and moves with its band edge from r²SCAN to HSE06. Counted from the valence-band top, the runs put the level (+1/0) at 0.22 eV.", "N₂ is taken as no richer than at 1000 K and 1 bar, and all else is at 0 K. With the Fermi level less than 0.09 eV below the conduction-band bottom its energy is below zero, so it would form until it had pushed the Fermi level back.", "The supercell's shape and volume were held, and the strain around this Sn reaches its images, so the formation energies may be too high or too low.", "The size correction reaches 2.1 eV in the first supercell, so the energy at a charge of −3 and −4 is less sure. HSE06 often makes so wide a gap too narrow, by a few tenths of an eV or, in the widest, by over 2 eV, so levels may lie further from one edge or both than is given, and one just inside the true gap may be missed. The edges' error also passes into the formation energies of charged states, and of those with a shallow or localised carrier.", "The chemical potentials rest on energies at 0 K in r²SCAN, by our DFT code, of the elements, the host and any competing phases, each relaxed within its symmetry and searched for lower magnetic states in small cells. Those phases were picked from lists of known and predicted crystals by earlier calculations and learned potentials' estimates, so one may have been missed. Unmeasured cells that seem to be only the host with a little of the guest weren't counted."], "on HSE06": ["Our DFT code then relaxed the perfect cell and eight of the defect's structures in HSE06, on the same lattice. The perfect cell's atoms hardly moved. The valence-band top and the gap of 5.77 eV are HSE06's by our DFT code for the crystal's own cell, whose atoms were relaxed likewise, but on a k-mesh and with its symmetry kept. That hardly changed the gap.", "The study in r²SCAN has these doubts. A hole traps itself beside it by 0.22 eV, and in the perfect crystal by 0.16 eV, so the defect hardly binds it, and the energy and levels at a charge of +1 aren't counted. The hybrid started only from its structures, so a level beside a charge of +1 isn't settled here either.", "At each structure's end our DFT code searched for a lower electronic state, with the net spin free. The atoms were held in that search, so it can miss a state that is lower only once they have moved. For the states that count it found none more than 0.03 eV lower.", "With r²SCAN, VASP also relaxed the states that are stable or nearly so in a larger supercell, of 168 atoms whose images lie 13.2 Å apart, and corrected them likewise. That changed their energies by −0.02 eV at +1, −0.03 eV at 0, −0.02 eV at −1, +0.03 eV at −2 and +0.23 eV at −4. HSE06 wasn't run in that cell, and its energies at those charges are given the same changes. Any other charge takes the change of the nearest one that was repeated without a trapped carrier. Where its own hole is spread and not trapped, that state takes the change of the one without it.", "As the Fermi level rises through the gap, the defect's charge goes from 0 to −2. (0/−2) lies 4.28 eV above the valence-band top and 1.49 eV below the conduction-band bottom. It takes more than one electron at once (negative U), and there the charge −1 lies 0.93 eV higher. No positive state was found to be stable in the gap (though the crossing (+1/0) lies only 0.16 eV inside the valence band).", "Counting from the valence-band top, the study from r²SCAN's energies, in the same gap, has (+1/0) at 0.22 eV; (0/−2) at 4.25 eV. That study's energy at a charge of +1 isn't plain r²SCAN's, whose self-interaction tends to spread a carrier. The trapped hole's energy is taken from its orbital, as calculated in the same structure without that carrier. Not all of that study's levels are settled.", "At a charge of 0, it has 4 N at 1.96 Å, where Si had 4 N at 1.73 Å. At a charge of −2, it has 3 N at 2.11 to 2.16 Å, where Si had 4 N at 1.73 Å (of which 1 N is now 3.61 Å away), and lies 1.8 Å off the site.", "The defect's own relaxation in HSE06 gained 0.02 eV at +2, 0.01 eV at +1, 0.00 eV at 0, 0.01 eV at −1, 0.01 eV at −2, 0.01 eV at −3 and 0.01 eV at −4.", "HSE06 often makes so wide a gap too narrow, by a few tenths of an eV or, in the widest, by over 2 eV, so levels may lie further from one edge or both than is given, and one just inside the true gap may be missed."], "on DD-RSH-CAM": ["Our DFT code then relaxed the perfect cell and eight of the defect's structures in DD-RSH-CAM, on the same lattice. The perfect cell's atoms moved by up to 0.01 Å, which gained 0.00 eV, and the defect's structures were given the same moves beforehand. The valence-band top and the gap of 6.87 eV are DD-RSH-CAM's by our DFT code for the crystal's own cell, whose atoms were relaxed likewise, but on a k-mesh and with its symmetry kept. That hardly changed the gap. DD-RSH-CAM's share of exact exchange falls from 100% at short range to 25% at long range, which is the inverse of the crystal's electronic permittivity, and is half way between at 0.3 Å.", "The study in r²SCAN has these doubts. A hole traps itself beside it by 0.22 eV, and in the perfect crystal by 0.16 eV, so the defect hardly binds it, and the energy and levels at a charge of +1 aren't counted. The hybrid started only from its structures, so a level beside a charge of +1 isn't settled here either.", "At each structure's end our DFT code searched for a lower electronic state, with the net spin free. The atoms were held in that search, so it can miss a state that is lower only once they have moved. For the states that count it found none more than 0.03 eV lower.", "With r²SCAN, VASP also relaxed the states that are stable or nearly so in a larger supercell, of 168 atoms whose images lie 13.2 Å apart, and corrected them likewise. That changed their energies by −0.02 eV at +1, −0.03 eV at 0, −0.02 eV at −1, +0.03 eV at −2 and +0.23 eV at −4. DD-RSH-CAM wasn't run in that cell, and its energies at those charges are given the same changes. Any other charge takes the change of the nearest one that was repeated without a trapped carrier. Where its own hole is spread and not trapped, that state takes the change of the one without it.", "As the Fermi level rises through the gap, the defect's charge seems to go from +1 to 0, then −2, then −4. (+1/0) isn't settled, and came out 0.48 eV above the valence-band top and 6.39 eV below the conduction-band bottom. (0/−2) lies 5.07 eV above the valence-band top and 1.80 eV below the conduction-band bottom. It takes more than one electron at once (negative U), and there the charge −1 lies 0.88 eV higher. (−2/−4) lies 6.55 eV above the valence-band top and 0.32 eV below the conduction-band bottom. It takes more than one electron at once (negative U), and there the charge −3 lies 0.58 eV higher.", "Counting from the valence-band top, the study from r²SCAN's energies, in HSE06's gap of 5.8 eV, has (+1/0) at 0.22 eV; (0/−2) at 4.25 eV. That puts (+1/0) 5.54 eV and (0/−2) 1.51 eV below HSE06's conduction-band bottom. That study's energy at a charge of +1 isn't plain r²SCAN's, whose self-interaction tends to spread a carrier. The trapped hole's energy is taken from its orbital, as calculated in the same structure without that carrier. Not all of that study's levels are settled.", "At a charge of 0, it has 4 N at 1.96 Å, where Si had 4 N at 1.73 Å. At a charge of +1, with one unpaired electron and 64% of the atoms' spin on one N, it has 4 N at 1.94 to 2.04 Å, where Si had 4 N at 1.73 Å. At a charge of −2, it has 3 N at 2.10 to 2.15 Å, where Si had 4 N at 1.73 Å (of which 1 N is now 3.61 Å away), and lies 1.8 Å off the site. At a charge of −4, it has 3 N at 2.10 to 2.16 Å, where Si had 4 N at 1.73 Å (of which 1 N is now 3.48 Å away), and lies 1.7 Å off the site.", "The defect's own relaxation in DD-RSH-CAM gained 0.03 eV at +2, 0.03 eV at +1, 0.01 eV at 0, 0.01 eV at −1, 0.02 eV at −2, 0.02 eV at −3 and 0.03 eV at −4.", "The following capture's numbers are only for information, and aren't settled, since its level isn't. At a charge of +1 the defect can capture an electron from the conduction-band bottom, which frees 6.39 eV. The atoms then move, by 1.4 amu^½ Å in mass-weighted distance, and give 0.94 eV to phonons, so the emission peaks at 5.45 eV. Of that relaxation, 0.23 eV is the correction for the cell's size, mostly for the ions' polarisation beyond it. The motion and its forces are only those within the cell. By the forces that set off that motion, the phonons' mean energy is 83 meV, and so the Huang–Rhys factor is 11. That makes the band 0.66 eV wide at half its height in the cold, and 0.68 eV at 300 K. The two states' parabolas cross 7.9 eV up, which is the classical barrier to capture without light. Any error in DD-RSH-CAM's gap passes into these energies.", "In the study in r²SCAN, the last electron at a charge of −4 is bound hardly more deeply, if at all, than one that traps itself in the perfect crystal, which gains perhaps 0.28 eV with its self-interaction avoided. So it may belong or pass to the host, and that charge may not be stable.", "The search can miss holes that are trapped on separate anions, and the hybrid was given a further start for them only where its notes say so, on one choice of atoms. So a state with several holes may lie lower than any here, by some tenths of an eV or more, which would move or add levels on the valence band's side."]}, "run_times": ["HSE06 single point, with a search for lower states, in our DFT code (84 atoms): 217 s on 8 vCPUs (AMD EPYC).", "HSE06 relaxation, with a search for lower states, in our DFT code, 9 runs (84 atoms): 79 to 824 s each on 8 vCPUs (AMD EPYC, Intel Xeon).", "HSE06 band edges of the host in our DFT code (14 atoms): 9 s on 16 vCPUs (AMD EPYC).", "HSE06 relaxation of the host's own cell in our DFT code (14 atoms): 15 s on 8 vCPUs (AMD EPYC).", "HSE06 band edges of the host in our DFT code (14 atoms): 36 s on 8 vCPUs (Intel Xeon).", "DD-RSH-CAM single point, with a search for lower states, in our DFT code (84 atoms): 264 s on 8 vCPUs (AMD EPYC).", "DD-RSH-CAM relaxation, with a search for lower states, in our DFT code, 9 runs (84 atoms): 142 to 1,121 s each on 8 vCPUs (AMD EPYC, Intel Xeon).", "DD-RSH-CAM band edges of the host in our DFT code (14 atoms): 12 s on 16 vCPUs (AMD EPYC).", "DD-RSH-CAM relaxation of the host's own cell in our DFT code (14 atoms): 55 s on 8 vCPUs (Intel Xeon).", "DD-RSH-CAM band edges of the host in our DFT code (14 atoms): 49 s on 8 vCPUs (Intel Xeon).", "DD-RSH-CAM single point, with a search for lower states, in our DFT code (84 atoms): 12 s on one H100.", "HSE06 single point of a reference in our DFT code, 2 runs (2 atoms): 13 to 26 s each on 8 vCPUs (AMD EPYC).", "r²SCAN single point, with a search for lower states, in our DFT code, 4 runs (84 atoms): 31 to 51 s each on 8 vCPUs (AMD EPYC).", "r²SCAN single point of a reference in our DFT code, 2 runs (2 atoms): 3 to 5 s each on 8 vCPUs (AMD EPYC).", "G₀W₀ of the host in our DFT code (14 atoms): 8 s on 16 vCPUs (AMD EPYC).", "G₀W₀ of a doped supercell in our DFT code, 2 runs (84 atoms): 33 to 132 s each on 16 vCPUs (AMD EPYC)."]}